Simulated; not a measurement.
{"formula": "Cu3Ti3NbO12", "space_group": "R-3", "property": "electric field gradients and quadrupole couplings", "method": {"name": "r²SCAN", "program": "dft", "known_error": "In our tests on 74 crystals, none a known magnet or with a U, 83 quadrupole couplings lay typically 10% from the measured ones, but small ones can be far off, and in four salts with nearly degenerate d orbitals Fe's Mössbauer splittings were mostly 1.6 to 3 times too large."}, "notes": ["The gradients are for atoms at rest. Vzz is the tensor's principal value of largest size. A coupling is the size of eQVzz/h, for the isotope's tabulated quadrupole moment Q (Stone, IAEA, INDC(NDS)-0833, 2021). A site's number counts its element's sites in the structure's order.", "The remaining notes are on the crystal's structure and ground state.", "Without a U, r²SCAN can turn an insulating oxide or halide with moments into a metal.", "r²SCAN can give a metal moments that are too large, or that the real one lacks, and can choose the wrong order."], "caution": "Some of these results are doubtful; see the notes after them.", "values": {"sites": {"Cu": {"Vzz_1e21_V_per_m2": -14.5, "asymmetry": 0.01, "isotope": "63Cu", "quadrupole_coupling_size_MHz": 77.1, "highest_NQR_line_MHz": 38.5}, "Ti": {"Vzz_1e21_V_per_m2": 3.7, "asymmetry": 0.57, "isotope": "49Ti", "quadrupole_coupling_size_MHz": 22.1, "highest_NQR_line_MHz": 4.58}, "Nb": {"Vzz_1e21_V_per_m2": 6.32, "asymmetry": 0.32, "isotope": "93Nb", "quadrupole_coupling_size_MHz": 48.9, "highest_NQR_line_MHz": 8.08}, "O1": {"Vzz_1e21_V_per_m2": 8.44, "asymmetry": 0.67, "isotope": "17O", "quadrupole_coupling_size_MHz": 5.23, "highest_NQR_line_MHz": 1.46}, "O2": {"Vzz_1e21_V_per_m2": 9.42, "asymmetry": 0.72, "isotope": "17O", "quadrupole_coupling_size_MHz": 5.83, "highest_NQR_line_MHz": 1.62}}}, "structure": {"cell": {"a": 10.466, "c": 6.35}, "sites": [["Cu", "9d", 0.5, 0, 0.5], ["Ti", "9e", 0.5, 0, 0], ["Nb", "3a", 0, 0, 0], ["O", "18f", 0.0144, 0.1646, 0.1727], ["O", "18f", 0.0447, 0.2697, 0.5891]], "relaxed_in": "r²SCAN", "starting_structure": "a calculated one from the Materials Project"}, "ground_state": {"method": "r²SCAN", "program": "dft", "energy_above_hull_meV_per_atom": 53, "magnetic_order": "antiferromagnetic"}, "notes_on_the_results": {"notes": ["Among the atoms of Cu, Vzz lies along 3 different directions.", "By Löwdin's projections, Cu's d orbitals hold 9.17 electrons, and dxy + dx²−y² − (dxz + dyz)/2 − dz² is −0.71, with z along the axis of Vzz. These counts move charge from anions to cations, so they compare only between sites with like neighbours, and to about 0.03 electron. A positive imbalance makes Vzz more positive, but uneven p orbitals, which aren't counted, often outweigh it.", "At Ti, Nb, O1 and O2, a coarser mesh of k-points may change the gradient by up to a quarter, or by 0.04 × 10²¹ V/m² where it is small.", "The gradients are those of the magnetic state, whose order, uneven filling of the orbitals or slight distortion can give a site a gradient or an asymmetry that the structure's symmetry forbids. Where it makes a site's atoms differ, the largest is given. Vzz runs from −14.5 to −10.2 at Cu, from +2.15 to +3.70 at Ti, from +3.99 to +8.44 at O1 and from +4.20 to +9.42 at O2. An NQR line leaves out the hyperfine field of that order, which would split it.", "The remaining notes are on the crystal's structure and ground state.", "In its magnetic order, a distortion strains the crystal by up to 1.1% and shifts atoms by up to 0.04 Å, which is averaged out in the structure that is given."]}, "run_times": {"this_property": ["r²SCAN single point with electric field gradients, 2 runs (38 atoms, spin-polarised): 71 s (140 k-points) and 2.1 min (256 k-points) on 16 vCPUs (AMD EPYC).", "r²SCAN single point (38 atoms, 256 k-points, spin-polarised): 3.5 min on 16 vCPUs (AMD EPYC).", "Together these used 1.8 vCPU-hours."]}}